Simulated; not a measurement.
{"formula": "Ac3Cu2CoO9", "space_group": "P-3m1", "property": "plasma frequency and Fermi velocity", "method": {"name": "r²SCAN+U (U = 2.3 eV on Co)", "program": "The DFT code and BoltzTraP2 26.3.1", "known_error": "In our tests on 28 metals, its plasma frequencies missed the measured ones by 13% in the median and were mostly too high, most of all in the magnets Fe and FeSn, at 1.7 and 2.6 times the measured."}, "notes": ["BoltzTraP2 interpolated the bands from 9197 irreducible k-points. The sums over the Fermi surface are at 300 K, without spin–orbit coupling, averaged over magnetic domains. The plasma frequency is Drude's, unscreened. All electrons are taken to have one mean free path λ, which isn't calculated. Correlations that make electrons heavier are left out.", "These figures depend on the U, and this method can leave a real Mott insulator metallic.", "These are the figures of the magnetic order that is given, and can change much with that order.", "The remaining notes are on the crystal's structure and ground state.", "r²SCAN binds monovalent Cu in oxides too weakly against divalent Cu and the metal, by about 0.1 eV for each Cu atom in our test against measurement. So it makes Cu₂O unstable against CuO and Cu, though the real one is stable.", "r²SCAN+U can choose the wrong magnetic order, or give one to a crystal that really has none."], "caution": "Some of these results are doubtful; see the notes after them.", "structure": {"cell": {"a": 5.535, "c": 6.788}, "sites": [["Cu", "2d", "1/3", "2/3", 0.3336], ["Co", "1a", 0, 0, 0], ["Ac", "1b", 0, 0, 0.5], ["Ac", "2d", "1/3", "2/3", 0.833], ["O", "3f", 0.5, 0, 0.5], ["O", "6i", 0.1642, 0.8358, 0.1649]], "relaxed_in": "r²SCAN+U (U = 2.3 eV on Co)", "starting_structure": "a calculated one from the Alexandria database"}, "values": {"plasma_frequency_eV": 1.41, "rms_fermi_velocity_1e5_m_per_s": 3.92, "resistivity_times_mean_free_path_1e-16_ohm_m2": 113, "lowest_plasma_frequency_eV": 1.38, "highest_plasma_frequency_eV": 1.46, "resistivity_times_mean_free_path_along_best_axis_1e-16_ohm_m2": 111, "resistivity_times_mean_free_path_along_worst_axis_1e-16_ohm_m2": 115}, "ground_state": {"method": "r²SCAN+U", "program": "dft", "energy_above_hull_meV_per_atom": 19, "magnetic_order": "antiferromagnetic"}, "notes_on_the_results": {"notes": ["The plasma frequency is 1.38 eV in the ab plane and 1.46 along c, with a root mean square of 1.41. On their own k-mesh, these sums have 0.059 states per eV and atom at the Fermi level.", "The resistivity times λ is 115 × 10⁻¹⁶ Ω m² in the ab plane and 111 along c, with a harmonic mean of 113.", "In this method it has few carriers, whose number rests on a slight overlap of the bands, so these figures are only rough.", "The remaining notes are on the crystal's structure and ground state.", "In its magnetic order, a distortion strains the crystal by up to 0.7% and shifts atoms by up to 0.02 Å, which is averaged out in the structure that is given.", "The crystal comes out as a metal with its U, which suits insulators: a U favours moments, and an order of charges or orbitals that would open a gap can be missed."]}, "run_times": {"this_property": ["r²SCAN+U single point with band energies, 51 runs (30 atoms, 400 k-points, spin-polarised): from 8.0 min (bands at 327 k-points) to 33 min (bands at 329 k-points) on 16 vCPUs, summing to 18 h.", "BoltzTraP2, band interpolation and Boltzmann transport, 4 runs (30 atoms): from 2 s (8 bands, 72 irreducible k-points) to 8 s (10 bands, 1,179 irreducible k-points) on 4 vCPUs, summing to 18 s.", "BoltzTraP2, band interpolation and Boltzmann transport, 2 runs (30 atoms, 10 bands): 32 s (3,263 irreducible k-points) and 3.8 min (9,197 irreducible k-points) on 32 vCPUs (AMD EPYC).", "Together these used 283 vCPU-hours."]}}